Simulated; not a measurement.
{"formula": "HfTaFe4", "space_group": "F-43m", "property": "surface energy and work function", "of": {"face": "(1 0 0)", "termination": "half a plane of Hf, with 2 Fe at 0.87 Å beneath it as cut"}, "method": {"name": "r²SCAN on a slab", "program": "dft", "known_error": "In our r²SCAN tests on four faces of Fe and Ni, work functions were 0.25 to 1.0 eV too low, and Fe's mean surface energy matched measurement; other magnets' are untested."}, "notes": ["The slab was started in the crystal's magnetic order, and no other was tried at the face.", "The surface stress is rough: in our test on one face of a metal, it went from 0.8 to 1.9 N/m with the mesh and the thickness.", "The moments are sizes, for each element's outermost atoms, however deep those lie. Each is within a sphere whose radius is about 0.4 of its atom's shortest bond, so a change in that bond at the face changes the value by that alone.", "The cut leaves half of one plane on each side, and a face that ends in a whole plane can have very different values.", "The cut breaks 24.9 Hf–Fe (2.88 Å), 16.6 Fe–Fe (2.45 Å), 16.6 Ta–Fe (2.88 Å) and 8.3 Hf–Ta (3.00 Å) bonds per nm², for the two new faces together.", "The slab is bare and stoichiometric. A learned potential (PET-OMat) chose its cut and starting positions, from which r²SCAN relaxed it. A reconstruction may have been missed, and no other thickness was tried.", "The values leave out spin–orbit coupling.", "The remaining notes are on the crystal's structure and ground state.", "r²SCAN puts the magnetic metals Cr, Fe and Co too low in energy beside many of their compounds, so one that has been made can seem unstable, most of all where that element is among its competing phases.", "r²SCAN can give a metal moments that are too large, or that the real one lacks, and can choose the wrong order."], "values": {"surface_energy_J_per_m2": 2.89, "work_function_eV": 3.87, "tensile_surface_stress_averaged_over_directions_N_per_m": 2.1, "outer_atoms_move_out_from_slab_middle_A": {"Hf": -0.2}, "moment_within_spheres_of_topmost_atoms_μB": {"Hf": 0.43, "Fe": 2.83, "Ta": 0.66}, "their_moment_within_spheres_in_the_crystal_μB": {"Hf": 0.43, "Fe": 2.39, "Ta": 0.68}}, "structure": {"cell": {"a": 6.938}, "sites": [["Hf", "4a", 0, 0, 0], ["Ta", "4c", 0.25, 0.25, 0.25], ["Fe", "16e", 0.6248, 0.6248, 0.6248]], "relaxed_in": "r²SCAN", "starting_structure": "a calculated one from the Alexandria database", "slab": {"atoms": 36, "thickness_A": 10.4, "surface_cell": {"a": 6.94, "b": 6.94, "gamma": 90.0}}}, "ground_state": {"method": "r²SCAN", "program": "dft", "energy_above_hull_meV_per_atom": 12, "magnetic_order": "ferrimagnetic"}, "notes_on_the_results": {"notes": ["Another cut of this face gives 2.83 J/m², as the mean of its two sides."]}, "run_times": {"this_property": ["The learned potential PET-OMat, first guess at the structure, which DFT may not use (6 atoms): 16 s on 4 vCPUs (Intel Xeon).", "The learned potential PET-OMat, screening and relaxations of candidate slabs, 3 runs (at most 96 atoms): from 30 s (1 face) to 2.0 min (7 faces) on 16 vCPUs (AMD EPYC), summing to 3.3 min.", "r²SCAN relaxation in a fixed cell, 6 runs (spin-polarised, cell with vacuum): from 21 s (18 atoms, 64 k-points, 5 steps) to 10 min (60 atoms, 24 k-points, 6 steps) on 16 vCPUs, summing to 24 min.", "r²SCAN single point, 8 runs (spin-polarised): from 30 s (18 atoms, 144 k-points, cell with vacuum) to 12 min (60 atoms, 48 k-points, cell with vacuum) on 16 vCPUs, summing to 28 min.", "r²SCAN single point, 3 runs (6 atoms, spin-polarised): from 7.7 min (2,448 k-points) to 11 min (2,592 k-points) on 4 vCPUs (Intel Xeon), summing to 27 min.", "Together these used 17 vCPU-hours.", "These runs were for 6 cuts of its faces together."]}}